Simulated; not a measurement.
{"material": "amorphous SiO₂/largely crystalline HfO₂ with an oxide layer of 50% Sc and 50% Ta, at 10.9×10¹⁴ cations/cm²", "family": "thinner and thicker dipole layers between amorphous silica and largely crystalline hafnia", "design": {"dopant": "Ta", "codopant": "Sc", "share": 50, "cations": 12}, "added_cations_1e14_per_cm2": {"Sc": 5.44, "Ta": 5.44}, "method": "Learned potentials made this structure. NEP89 quenched the two films, and PET-MAD relaxed them, and then, with every mass set to 25 u, melted the middle of the stack at 5000 K, held it at 3200 K for 4.5 ps, cooled it to 1400 K in 9 ps and then to 100 K, and relaxed it. r²SCAN at 500 eV (PAW, Γ point, dipole correction) then relaxed it for up to 12 steps, towards 0.12 eV/Å. Atoms tagged 0 stayed where the potentials put them, and those tagged 2 moved as one body. The undoped stacks' and crystalline oxides' values were calculated beforehand in the DFT code, with the same PAW files. A threshold shift is the vacuum step of a blank, which is the same stack with a layer of HfO₂, less this stack's. The blank's layer has as many cations as this one. What HSE06 adds to the blank is taken from a blank with eight. No cell was tested for whether bonds still join the silica to the hafnia.", "check_against_measurements": "At this dose the method failed its check. With La, Al and Y, mean shifts from the blank were 0.37 V off, where predicting no shift gives 0.29, though the three came out in the measured order. From the stack with no layer, which wasn't the check's zero, they were 0.20 V off. The measured values were interpolated or scaled from other doses, and the other elements and quantities are unchecked at this one. Measured with Sc alone, in other stacks: −0.05 V for a whole film of its oxide, with fixed charge taken out (Adachi et al., ECS Transactions 11(4), 157, 2007). Measured with Ta alone, in other stacks: about +0.1 V from a cap of unknown dose (Sato et al., VLSI Symposium 2008).", "limits": "There is no silicon channel, gate metal or fixed charge, and the layer was put at the interface by hand. The potentials have no explicit long-range electrostatics. PET-MAD's energies favour large dipoles more than r²SCAN's do, so it probably exaggerates differences between layers. The slab's free faces can set its gap. The melt's height is fixed by an assumed volume for each oxide, which the added thickness mostly repeats.", "note": "This is one small glass. Its step scatters from glass to glass by 0.6 to 1.2 V, depending on the layer, so only the mean of many is a prediction. A state's shares are as the DFT code divides it among the atoms, and another division would give other shares.", "zero_of_the_shifts": "The blank only adds HfO₂ to HfO₂, which should shift nothing, yet its vacuum step lies 0.41 ± 0.05 V from that of the stack with no layer, for an unknown cause. So the zero of these shifts is unsure by about that much, and those from the blank were mostly more negative than the measured ones. This layer's mean shift is negative from the blank and positive from the stack with no layer, so the calculation doesn't show which way it moves a threshold.", "threshold_shift_of_all_cells_V": {"mean": -0.111, "standard_error": 0.075, "cells": 128, "mean_from_the_stack_with_no_layer": 0.299}, "r2SCAN": {"vacuum_step_hafnia_less_silica_eV": -0.829, "slab_gap_eV": 3.876, "highest_filled_state_shares": {"O": 0.95, "Si": 0.0, "Hf": 0.02, "Ta": 0.01, "Sc": 0.02}, "lowest_empty_state_shares": {"O": 0.35, "Si": 0.0, "Hf": 0.21, "Ta": 0.39, "Sc": 0.05}, "threshold_shift_V": 0.268, "largest_force_left_eV_per_angstrom": 0.167, "dopants": {"Sc": {"effective_coordination_number": 5.24, "oxygen_bond_angstrom": 2.118, "share_of_its_oxygens_on_Si": 0.04, "share_of_its_oxygens_on_Hf": 0.64}, "Ta": {"effective_coordination_number": 5.57, "oxygen_bond_angstrom": 1.98, "share_of_its_oxygens_on_Si": 0.19, "share_of_its_oxygens_on_Hf": 0.53}}, "Si_O_Si_bridges": 45, "oxygens_on_one_Si": 6, "O_O_bonds": 0}, "structure_from_the_learned_potentials": {"cell_angstrom": [10.5, 10.5, 31.0], "elements": "O O Si Si Si O O O Si O O Si O O Si O Si O Si Si O O O O O Si O Si O O O O Si O Si Si O O Si O O O O Si O O O O O O Si O O Si O O O O O O Si O Si O Si Si O O O Si Si O O O O O O O Hf O O Hf O Hf O Hf Hf O Hf O Hf Hf O O Hf O O O Hf O O O O O O Hf O O Hf O O Hf O O Hf O Hf O Hf O Hf Hf Hf O Hf O Hf O O O Hf O O O O O O O O O Hf O O Hf Ta O Sc O O O Ta O O O O Ta O O O Ta O Sc O O O Ta Ta Sc O O Sc O Sc O O O O O Sc O", "tags": "111000111001100110111010000111100000001000100111101011110011111010111000221111211121221112211211222122211221112111112111122122111212121122111112111111111111111111111111111111111111", "positions_angstrom": [[5.086, 9.777, 10.99], [9.364, 1.384, 10.927], [0.815, 6.762, 11.205], [5.177, 0.056, 7.009], [10.236, 8.836, 7.394], [8.065, 0.122, 8.708], [1.964, 4.548, 14.179], [2.369, 10.022, 10.332], [6.453, 3.907, 12.127], [1.141, 4.42, 7.788], [4.697, 5.555, 5.828], [0.641, 4.297, 13.29], [8.06, 4.175, 12.176], [2.021, 5.082, 5.423], [1.091, 3.98, 6.222], [1.701, 7.974, 11.829], [4.847, 9.486, 12.55], [6.965, 6.523, 6.971], [8.171, 0.478, 10.293], [4.85, 4.872, 9.663], [1.286, 6.345, 9.701], [5.476, 10.496, 8.572], [8.164, 7.211, 9.251], [4.266, 1.364, 6.61], [8.49, 2.088, 6.979], [3.159, 6.142, 5.954], [2.283, 10.496, 5.638], [5.332, 0.559, 10.061], [0.421, 2.793, 12.71], [1.413, 1.963, 10.492], [0.654, 5.432, 12.111], [9.384, 10.019, 6.599], [2.674, 8.983, 6.152], [4.204, 9.258, 6.729], [2.622, 1.268, 6.622], [8.585, 3.684, 6.635], [8.774, 4.814, 7.816], [2.877, 6.382, 7.541], [2.505, 1.034, 9.751], [6.706, 0.15, 6.402], [2.934, 7.616, 5.27], [1.292, 8.655, 6.983], [0.799, 0.12, 12.294], [8.154, 0.487, 7.13], [1.854, 2.555, 6.043], [8.313, 9.45, 10.85], [3.255, 4.634, 9.42], [5.623, 3.875, 10.721], [5.012, 6.322, 10.456], [9.471, 7.399, 7.202], [3.201, 5.628, 14.215], [7.084, 4.106, 6.044], [5.216, 7.915, 12.715], [0.331, 1.566, 11.643], [6.74, 1.211, 10.593], [8.834, 7.209, 14.035], [10.009, 3.853, 5.789], [5.543, 4.683, 8.192], [3.264, 9.762, 12.851], [9.858, 7.42, 11.078], [9.126, 8.34, 9.981], [2.785, 7.148, 14.671], [1.989, 9.574, 11.85], [2.164, 1.002, 8.182], [4.979, 6.459, 12.084], [2.068, 5.464, 8.604], [5.956, 2.786, 13.168], [4.03, 1.539, 10.074], [4.276, 9.77, 15.788], [8.352, 6.4, 7.834], [6.032, 5.204, 6.718], [10.206, 9.215, 8.975], [9.348, 3.314, 24.086], [1.842, 10.174, 23.467], [9.977, 1.705, 22.022], [10.136, 3.518, 20.028], [7.717, 1.096, 18.603], [7.638, 4.579, 22.136], [3.285, 8.574, 23.915], [10.156, 5.069, 22.067], [2.392, 5.012, 21.812], [6.346, 10.38, 19.606], [9.927, 8.658, 25.73], [5.78, 3.612, 22.686], [1.873, 1.579, 25.392], [3.054, 1.538, 23.729], [0.784, 10.008, 17.999], [6.821, 9.045, 21.389], [6.369, 3.387, 18.627], [4.102, 3.356, 23.881], [8.66, 1.395, 23.881], [0.51, 10.274, 21.74], [10.311, 8.315, 21.657], [6.784, 4.73, 24.626], [5.938, 0.098, 22.74], [2.42, 8.425, 18.09], [9.739, 7.008, 23.844], [7.186, 7.721, 25.657], [5.91, 6.594, 24.705], [0.115, 1.346, 18.738], [9.853, 10.149, 23.59], [1.478, 3.53, 23.592], [1.954, 8.626, 25.545], [5.119, 1.781, 18.794], [4.429, 5.157, 15.113], [0.599, 6.9, 25.305], [1.696, 6.79, 23.607], [4.702, 1.727, 22.239], [8.861, 4.487, 16.713], [5.01, 5.668, 22.829], [1.866, 5.005, 25.615], [3.775, 1.846, 20.389], [2.117, 1.61, 21.812], [9.351, 10.2, 20.464], [8.852, 8.248, 20.008], [4.866, 3.729, 20.695], [8.693, 5.218, 23.846], [4.515, 10.236, 20.795], [1.02, 3.414, 21.564], [4.434, 7.429, 16.775], [1.056, 6.736, 21.57], [2.996, 5.15, 23.906], [0.485, 3.362, 25.286], [1.546, 9.724, 20.125], [8.356, 8.517, 24.252], [9.869, 1.397, 25.573], [3.315, 8.673, 19.952], [7.638, 6.625, 20.582], [2.152, 6.766, 19.879], [7.352, 10.311, 24.249], [8.957, 1.664, 20.1], [9.889, 5.188, 25.626], [4.773, 9.862, 18.261], [5.37, 8.366, 23.468], [7.425, 6.94, 23.25], [9.712, 10.094, 16.613], [3.915, 6.741, 24.967], [4.281, 10.498, 24.153], [1.646, 4.83, 17.999], [2.823, 8.197, 21.954], [6.01, 7.206, 21.688], [5.101, 4.88, 18.203], [4.693, 7.083, 20.182], [0.661, 10.247, 25.179], [8.695, 4.94, 20.471], [6.88, 0.055, 16.018], [0.84, 6.743, 18.125], [2.628, 2.493, 16.798], [2.126, 10.408, 16.474], [9.832, 4.606, 14.249], [8.24, 5.528, 13.683], [5.814, 10.424, 13.426], [6.823, 2.092, 23.524], [2.335, 3.308, 19.876], [6.212, 5.532, 12.717], [3.796, 0.819, 17.064], [2.688, 1.011, 18.744], [7.345, 3.082, 16.967], [8.036, 1.855, 14.726], [6.276, 1.38, 14.577], [4.938, 1.85, 15.868], [6.024, 8.906, 16.839], [9.812, 6.208, 16.814], [7.301, 8.866, 18.749], [10.241, 3.086, 16.928], [1.36, 2.958, 18.041], [2.869, 8.408, 16.114], [5.645, 5.876, 16.441], [10.07, 6.35, 19.917], [8.114, 4.962, 18.54], [8.489, 1.141, 16.623], [7.102, 0.971, 21.192], [9.266, 7.999, 16.082], [7.636, 3.262, 20.183], [7.407, 5.041, 15.243], [7.198, 7.421, 16.357], [0.946, 8.062, 16.264], [3.628, 5.773, 12.626], [3.632, 5.214, 19.775], [10.099, 8.398, 18.478]]}, "structure_after_r2SCAN": {"cell_angstrom": [10.5, 10.5, 31.0], "elements": "O O Si Si Si O O O Si O O Si O O Si O Si O Si Si O O O O O Si O Si O O O O Si O Si Si O O Si O O O O Si O O O O O O Si O O Si O O O O O O Si O Si O Si Si O O O Si Si O O O O O O O Hf O O Hf O Hf O Hf Hf O Hf O Hf Hf O O Hf O O O Hf O O O O O O Hf O O Hf O O Hf O O Hf O Hf O Hf O Hf Hf Hf O Hf O Hf O O O Hf O O O O O O O O O Hf O O Hf Ta O Sc O O O Ta O O O O Ta O O O Ta O Sc O O O Ta Ta Sc O O Sc O Sc O O O O O Sc O", "tags": "111000111001100110111010000111100000001000100111101011110011111010111000221111211121221112211211222122211221112111112111122122111212121122111112111111111111111111111111111111111111", "positions_angstrom": [[5.066, 9.615, 10.965], [9.291, 1.326, 10.875], [0.757, 6.666, 11.177], [5.177, 0.056, 7.009], [10.236, 8.836, 7.394], [8.065, 0.122, 8.708], [1.854, 4.247, 14.011], [2.286, 9.879, 10.243], [6.25, 3.719, 12.082], [1.141, 4.42, 7.788], [4.697, 5.555, 5.828], [0.503, 4.126, 13.156], [7.859, 3.931, 12.064], [2.021, 5.082, 5.423], [1.091, 3.98, 6.222], [1.688, 7.834, 11.811], [4.733, 9.392, 12.53], [6.965, 6.523, 6.971], [8.098, 0.422, 10.294], [4.803, 4.823, 9.636], [1.235, 6.327, 9.662], [5.476, 10.496, 8.572], [8.16, 7.194, 9.247], [4.266, 1.364, 6.61], [8.49, 2.088, 6.979], [3.159, 6.142, 5.954], [2.283, 10.496, 5.638], [5.278, 0.441, 10.091], [0.287, 2.614, 12.646], [1.36, 1.832, 10.481], [0.567, 5.289, 12.0], [9.384, 10.019, 6.599], [2.674, 8.983, 6.152], [4.204, 9.258, 6.729], [2.622, 1.268, 6.622], [8.585, 3.684, 6.635], [8.774, 4.814, 7.816], [2.877, 6.382, 7.541], [2.46, 0.917, 9.751], [6.706, 0.15, 6.402], [2.934, 7.616, 5.27], [1.292, 8.655, 6.983], [0.667, -0.062, 12.184], [8.154, 0.487, 7.13], [1.854, 2.555, 6.043], [8.26, 9.397, 10.834], [3.215, 4.596, 9.396], [5.456, 3.735, 10.667], [4.983, 6.264, 10.422], [9.471, 7.399, 7.202], [3.039, 5.355, 14.048], [7.084, 4.106, 6.044], [5.054, 7.801, 12.735], [0.247, 1.412, 11.582], [6.665, 1.121, 10.632], [8.472, 7.0, 13.948], [10.009, 3.853, 5.789], [5.543, 4.683, 8.192], [3.155, 9.711, 12.75], [9.834, 7.397, 11.079], [9.12, 8.323, 9.977], [2.462, 6.81, 14.506], [1.903, 9.441, 11.766], [2.164, 1.002, 8.182], [4.875, 6.358, 12.048], [2.068, 5.464, 8.604], [5.749, 2.666, 13.191], [3.966, 1.396, 10.144], [3.695, 9.285, 15.557], [8.352, 6.4, 7.834], [6.032, 5.204, 6.718], [10.206, 9.215, 8.975], [8.457, 2.629, 23.965], [0.952, 9.489, 23.346], [9.108, 1.048, 21.902], [9.22, 2.864, 19.931], [6.85, 0.605, 18.434], [6.738, 3.928, 21.978], [2.394, 7.89, 23.794], [9.238, 4.41, 21.94], [1.466, 4.341, 21.692], [5.587, 9.723, 19.489], [9.036, 7.973, 25.609], [4.878, 2.934, 22.557], [0.982, 0.894, 25.271], [2.163, 0.853, 23.608], [0.214, 9.442, 17.925], [5.837, 8.422, 21.285], [5.582, 2.738, 18.3], [3.211, 2.671, 23.761], [7.769, 0.71, 23.76], [-0.367, 9.636, 21.623], [9.479, 7.662, 21.497], [5.893, 4.045, 24.505], [5.059, -0.573, 22.65], [1.843, 7.889, 18.043], [8.848, 6.323, 23.724], [6.295, 7.036, 25.536], [5.019, 5.909, 24.584], [-0.767, 0.712, 18.512], [8.962, 9.464, 23.47], [0.587, 2.845, 23.471], [1.063, 7.941, 25.425], [4.108, 1.395, 18.569], [4.244, 4.897, 14.976], [-0.291, 6.216, 25.184], [0.806, 6.105, 23.486], [3.815, 1.006, 22.11], [8.188, 3.904, 16.561], [4.138, 5.002, 22.717], [0.975, 4.32, 25.494], [2.908, 1.201, 20.247], [1.242, 0.94, 21.702], [8.52, 9.569, 20.285], [8.164, 7.592, 19.777], [3.889, 3.069, 20.666], [7.802, 4.533, 23.726], [3.657, 9.61, 20.475], [0.126, 2.732, 21.449], [3.954, 7.011, 16.766], [0.16, 6.021, 21.442], [2.106, 4.466, 23.785], [-0.406, 2.678, 25.165], [0.767, 9.154, 20.044], [7.465, 7.832, 24.131], [8.978, 0.712, 25.453], [2.469, 7.961, 19.964], [6.832, 6.03, 20.416], [1.304, 6.121, 19.77], [6.462, 9.626, 24.129], [8.067, 1.057, 19.987], [8.998, 4.503, 25.506], [4.278, 9.571, 17.913], [4.479, 7.681, 23.347], [6.549, 6.265, 23.129], [9.208, 9.46, 16.457], [3.024, 6.056, 24.846], [3.39, 9.814, 24.032], [1.104, 4.178, 17.928], [1.932, 7.514, 21.871], [5.189, 6.529, 21.568], [4.382, 4.322, 18.125], [3.853, 6.401, 20.088], [-0.23, 9.562, 25.059], [7.807, 4.306, 20.331], [6.448, -0.249, 15.898], [0.215, 6.093, 17.935], [1.867, 1.916, 16.526], [1.512, 9.747, 16.316], [9.691, 4.458, 14.067], [8.045, 5.272, 13.566], [5.6, 10.396, 13.423], [5.929, 1.402, 23.4], [1.421, 2.603, 19.781], [6.071, 5.376, 12.643], [3.17, 0.342, 16.808], [1.79, 0.467, 18.488], [6.439, 2.608, 16.514], [7.862, 1.53, 14.784], [6.024, 1.306, 14.672], [4.308, 1.364, 15.716], [5.494, 8.574, 16.542], [9.158, 5.584, 16.744], [6.603, 8.286, 18.628], [9.551, 2.503, 16.83], [0.689, 2.292, 17.871], [2.358, 7.883, 16.065], [5.232, 5.515, 16.507], [9.248, 5.659, 19.758], [7.277, 4.314, 18.297], [8.15, 0.588, 16.618], [6.294, 0.352, 21.066], [8.776, 7.48, 15.961], [6.711, 2.676, 19.971], [7.11, 4.682, 15.025], [6.677, 7.03, 16.228], [0.463, 7.292, 16.158], [3.522, 5.602, 12.494], [2.808, 4.536, 19.574], [9.504, 7.783, 18.341]]}, "run_times": ["melt and quench of 2 cells with the learned potential PET-MAD, 64 runs (180 atoms): 2,666 to 7,675 s each on 4 vCPUs (AMD EPYC, Intel Xeon).", "r²SCAN relaxation, 128 runs (180 atoms): 144 to 955 s each on 16 vCPUs (AMD EPYC, Intel Xeon).", "HSE06 single point, 4 runs (180 atoms): 532 to 933 s each on 16 vCPUs (AMD EPYC)."]}